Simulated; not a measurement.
{"formula": "LaCuOTe", "space_group": "P4/nmm", "property": "the gap in a hybrid that is tuned to an exact condition in this crystal", "method": {"name": "an optimally tuned hybrid, starting from the crystal as relaxed in r²SCAN", "program": "Our DFT code; Quantum ESPRESSO 7.5 and the patched development version 8.0dev_s227 for the tuning; Wannier90 4.0.3", "run_in": "an optimally tuned hybrid with spin–orbit coupling", "in_general": "It is a PBE-based variant of Wing et al.'s hybrid (arXiv:2012.03278). Exact exchange has a share 1/ε∞ at long range. At short range it is tuned until removing an electron from a valence Wannier function costs its level's depth. Elements beyond Ni bring spin–orbit coupling. On 16 simple solids' measured cells, ours missed measured gaps by 0.13 eV on average, 0.4 at worst, allowing for omitted zero-point motion. Quantum ESPRESSO gives the energies, Wannier90 the function, pydefect the images' term and our DFT code the bands. Our own scripts find the share and the function's level and spread, and take spin–orbit coupling and off-mesh edges from a simpler hybrid.", "caveats": ["With r²SCAN's permittivity in place of a hybrid's, this version's gaps lay 0.1 eV under the published method's on average in 16 solids, and 0.3 eV under at most."]}, "notes": ["The crystal as relaxed in r²SCAN was calculated, with no atom moved, in a hybrid based on PBE whose share of exact exchange changes smoothly with the distance between electrons, from one value to another, and is half-way at 1.3 Å. That distance, set by a range parameter of 0.2 per bohr, is held fixed. Quantum ESPRESSO and Wannier90 tuned the share, and our DFT code gave the bands.", "None of the solids behind this hybrid's stated error has an element beyond Ba, so its error here may be larger."], "values": {"band_gap_by_the_optimally_tuned_hybrid_in_eV": 2.3, "excess_of_the_least_direct_gap_over_the_band_gap_by_the_optimally_tuned_hybrid_in_eV": 0, "tuned_share_of_exact_exchange_at_short_range_in_%": 29.9, "spread_of_the_Wannier_function_that_it's_tuned_on_in_Å²": 3.03}, "structure": {"origin_choice": 2, "cell": {"a": 4.178, "c": 9.376}, "sites": [["La", "2c", 0.25, 0.25, 0.3737], ["Cu", "2a", 0.75, 0.25, 0], ["O", "2b", 0.75, 0.25, 0.5], ["Te", "2c", 0.25, 0.25, 0.8266]], "relaxed_in": "r²SCAN", "starting_structure": "a calculated one from the Materials Project"}, "notes_on_the_results": {"notes": ["At long range the share is 12.5%, the inverse of the electronic permittivity, which by perturbation theory in r²SCAN is 8.00, the mean of the principal values 7.22, 8.39 and 8.39.", "The share at short range was tuned on a Wannier function of the topmost isolated valence bands (11 per formula unit). Of the functions nearest to Te, which make up 72% of the levels near the valence top, it had the highest mean level in a first trial. Its centre is at Te, and its spread is 3.03 Å².", "In exact theory, taking an electron out of the highest filled level costs just that level's depth. A solid's bands are too spread out to show whether a hybrid obeys this, so it is asked of the function. In a cell of 32 atoms, with 0.29 eV added for the hole's periodic images, taking the electron out cost 0.07 eV more than the depth at a share of 25%, and 0.01 eV more than the depth at a share of 29%. A straight line through those gives the tuned share, 29.9%. An error of a tenth in the images' term would move that by 2.1 points.", "Band gap in the tuned hybrid, with spin–orbit coupling: 2.30 eV, direct, at Γ. Without the coupling the band gap is 2.54 eV."]}, "run_times": {"this_calculation": ["Our DFT code, r²SCAN DFPT permittivity and Born charges with their ground state (8 atoms, 128 k-points, 432-point k-mesh for the density and further k-points of its own for the field's response): 49 s on 16 vCPUs (AMD EPYC).", "pydefect, image-charge correction: 1 s on 4 vCPUs (AMD EPYC).", "Our DFT code, PBE-based global hybrid single point with band energies (8 atoms, 147 k-points, bands at 3 k-points): 92 s on 16 vCPUs (AMD EPYC).", "Our DFT code, range-separated hybrid single point (8 atoms, 147 k-points): 46 s on 16 vCPUs (AMD EPYC).", "Our DFT code, PBE-based global hybrid+SOC single point (8 atoms, 147 k-points): 6.8 min on 16 vCPUs (Intel Xeon)."]}}